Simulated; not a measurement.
{"formula": "Cs2NaVH6", "space_group": "P-3m1", "property": "relaxed structure and formation energy", "method": {"name": "r²SCAN", "program": "dft", "known_error": "On compounds other than oxides and halides in our tests, it missed measured formation enthalpies by 0.06 eV per atom and volumes by 1.6% on average. Its competing phases and elements may have used any of our builds. Put on one zero, their energies agreed within 0.13 meV per atom in nine of ten, but about one magnetic run in fifty ended in another state."}, "notes": ["A learned potential took the relaxation's first steps, and DFT finished it. No distortion of lower symmetry was looked for, except any that an order of spins or orbitals brings, so the crystal may be unstable against one.", "The hull is built from a list of measured and predicted phases of these elements, in the same method. Most of those were relaxed by a learned potential and then loosely by DFT, which in a few left the potential's cell as it was.", "In our tests the cohesive energies of 22 transition metals missed by 0.4 eV per atom on average, and a compound carries its elements' errors in proportion.", "The formation energy leaves out zero-point energy, which matters with so much hydrogen.", "The formation energy is relative to bcc Cs, bcc Na, bcc V and H₂ molecules.", "Our list of phases has no other structure of this formula, so none was compared.", "Its gap is called direct or indirect in the zone of the magnetic cell, which is twice as large as the crystal's primitive cell and folds its bands.", "r²SCAN can choose the wrong magnetic order, or give one to a crystal that really has none."], "caution": "Some of these results are doubtful; see the notes after them.", "values": {"formation_energy_eV_per_atom": -0.232, "energy_above_hull_meV_per_atom": 55, "cohesive_energy_eV_per_atom": 2.34, "band_gap_eV": 1.02, "gap_is_direct": true, "least_direct_gap_eV": 1.02, "density_g_per_cm3": 2.84, "volume_Å3_per_atom": 20.25, "magnetic_order": "antiferromagnetic", "kind_of_order_is_decided_in_this_method": true, "net_moment_μB_per_formula_unit": 0.0, "dimensions_of_bonding": 3, "is_polar": false, "nearest_neighbours_Å": {"V–H": 1.82, "Na–H": 2.29, "Cs–H": 3.19}, "neighbours": {"Cs": "9 H (3 at 3.19 and 6 at 3.23 Å)", "Na": "6 H at 2.29 Å", "V": "6 H at 1.82 Å [VH₆ octahedron]", "H": "1 V at 1.82 Å, 1 Na at 2.29 Å and 3 Cs (1 at 3.19 and 2 at 3.23 Å)"}, "shortest_distances_of_other_pairs_Å": {"Na–V": 2.85, "Cs–V": 3.88}, "lowest_mixture_of_other_formulas": [{"formula": "CsVH3", "space_group": "P6_3/mmc", "share_of_atoms": 0.5, "formation_energy_eV_per_atom": -0.355, "structure_is_from": "our own calculations"}, {"formula": "CsH", "space_group": "Fm-3m", "share_of_atoms": 0.2, "formation_energy_eV_per_atom": -0.26, "structure_is_from": "the Materials Project"}, {"formula": "NaH", "space_group": "Fm-3m", "share_of_atoms": 0.2, "formation_energy_eV_per_atom": -0.288, "structure_is_from": "the Materials Project"}, {"formula": "H2", "share_of_atoms": 0.1}], "energy_above_that_mixture_meV_per_atom": 55}, "structure": {"cell": {"a": 6.404, "c": 5.701}, "sites": [["Cs", "2d", "1/3", "2/3", 0.2913], ["Na", "1a", 0, 0, 0], ["V", "1b", 0, 0, 0.5], ["H", "6i", 0.1314, 0.8686, 0.6908]], "relaxed_in": "r²SCAN", "before_relaxation": {"source": "a calculated one from the Alexandria database", "space_group": "P-3m1", "cell": {"a": 6.356, "c": 5.7}, "sites": [["Cs", "2d", "1/3", "2/3", 0.2892], ["Na", "1a", 0, 0, 0], ["V", "1b", 0, 0, 0.5], ["H", "6i", 0.1333, 0.8667, 0.6885]]}}, "notes_on_the_results": {"notes": ["Through its 6 H, Na shares faces with 2 V. Through its 6 H, V shares faces with 2 Na. That count leaves out Cs.", "In its magnetic order, a distortion strains the crystal by up to 0.8% and shifts atoms by up to 0.02 Å, which is averaged out in the structure that is given.", "Without a U, the gap in r²SCAN of a compound with moments on an open d shell can be several times too narrow."]}, "run_times": {"relaxation_and_ground_state": ["The learned potential PET-OMat, first guess at the structure, which DFT may not use (10 atoms): 9 s on 4 vCPUs (Intel Xeon).", "r²SCAN single point, 3 runs (10 atoms, spin-polarised): from 13 s (180 k-points, light settings) to 15 s (6×6×6 k-mesh, light settings) on 4 vCPUs (Intel Xeon), summing to 42 s.", "r²SCAN single point, 2 runs (spin-polarised): 11 s (10 atoms, 576 k-points) and 13 s (20 atoms, 108 k-points, light settings) on 16 vCPUs (Intel Xeon).", "r²SCAN relaxation (10 atoms, 180 k-points, spin-polarised, 5 steps): 48 s on 16 vCPUs (AMD EPYC).", "r²SCAN single point (10 atoms, 180 k-points, light settings): 6 s on 4 vCPUs (Intel Xeon).", "r²SCAN single point, 5 runs (20 atoms, spin-polarised): from 14 s to 17 s (both of those: 96 k-points) on 16 vCPUs (Intel Xeon), summing to 79 s.", "r²SCAN relaxation (20 atoms, 45 k-points, spin-polarised, 5 steps): 9 s on 16 vCPUs (Intel Xeon).", "r²SCAN single point with band energies, 2 runs (20 atoms, 96 k-points, spin-polarised): 16 s (bands at 62 k-points) and 31 s (bands at 66 k-points) on 16 vCPUs (Intel Xeon).", "Together these used 59 vCPU-minutes."]}}